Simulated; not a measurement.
{"formula": "Sr2TbAlSe5", "space_group": "Cmc2_1", "property": "point defect", "of": {"defect": "Tb on Sr's site", "site": ["Sr", "4a", 0, 0.1248, 0.3561]}, "method": {"name": "HSE06 supercell at one k-point, with the atoms held where r²SCAN+rVV10 left them after a search in PBEsol, and corrected for its size, with the 4f electrons of Tb held in the core, as many as Tb³⁺ has", "program": "VASP 6.6.1, with our DFT code for the band gap and the permittivities, and pydefect 0.10.1 for the correction", "known_error": "This sort of defect wasn't checked systematically, but donors' levels deeper than 0.1 eV were 0.3 eV from measured ones on average, and anion vacancies' 0.5 eV; any level at which the 4f shell of Tb gains or loses an electron is missing, and so is any charge that needs one."}, "notes": ["Charges from +1 to −1 were calculated, in a supercell of 54 atoms whose images lie 11.0 Å apart. There, at one mean-value k-point, away from Γ, VASP relaxed eleven defect structures with PBEsol, and then, with r²SCAN+rVV10, the best at each charge that the defect held. A relaxation stops, often at its first step in the second functional, once it is predicted to gain under 4 meV more in the first or 8 meV in the second, and that gain is counted. One that runs out of steps may have up to 50 meV left. The size correction (after Kumagai and Oba) uses a static permittivity of 12.5 to 13.1 by axis. Of two sites it is on the one that is lowest at a charge of +1, by 0.05 eV in PBEsol. Its other charges were started only there, and on another site its levels may differ.", "Only the nearest neighbours are listed, so longer bonds may be left out.", "The remaining notes are on the crystal's structure and ground state.", "Tb is calculated as trivalent, with its 4f electrons held in the core, so their moment and levels are left out. Its PAW file is pslibrary's, regenerated with an added f projector that was set by agreement with VASP.", "The gap in r²SCAN+rVV10 is usually too narrow, but the 4f levels that are left out, above all Pr's and Tb's, can really lie inside a wide gap, and make the real one narrower still."], "caution": "Some of these results are doubtful; see the notes after them.", "structure": {"cell": {"a": 4.088, "b": 18.367, "c": 12.823}, "sites": [["Sr", "4a", 0, 0.1168, 0], ["Sr", "4a", 0, 0.1248, 0.3561], ["Tb", "4a", 0, 0.2064, 0.655], ["Al", "4a", 0, 0.4425, 0.2549], ["Se", "4a", 0, 0.0423, 0.6505], ["Se", "4a", 0, 0.2941, 0.0053], ["Se", "4a", 0, 0.3166, 0.3137], ["Se", "4a", 0, 0.356, 0.6761], ["Se", "4a", 0, 0.4975, 0.9148]], "relaxed_in": "r²SCAN+rVV10", "starting_structure": "a calculated one from the Alexandria database"}, "values": {"host_band_gap_eV": 2.46, "stable_charges": [1, 0], "further_charges_may_be_stable": true, "transition_levels": [{"charges": "+1/0", "above_valence_band_eV": 2.42, "below_conduction_band_eV": 0.04, "kind": "shallow donor"}]}, "ground_state": {"method": "r²SCAN+rVV10", "program": "our DFT code", "energy_above_hull_meV_per_atom": 8, "magnetic_order_without_4f_moments": "none"}, "notes_on_the_results": {"notes": ["VASP then ran HSE06 on two of the defect's structures and on the perfect cell, with the atoms held. Those are the states that were stable in r²SCAN or might become so, and the hybrid hasn't tested any other charge. The valence-band top is the perfect cell's highest level, moved by r²SCAN's step from its k-point to the true top, and the gap of 2.5 eV is HSE06's by our DFT code. The 4f electrons of Tb are held in the core, so any band edge, level or trapping that they would bring is left out.", "As the Fermi level rises through the gap, the defect's charge goes from +1 to 0. (+1/0) is shallow: no deeper state of its electron was found, and a hydrogen-like model with a calculated band mass of 0.44 free-electron masses binds it by roughly 0.037 eV. No negative state was found to be stable in the gap.", "Counting from the valence-band top, the study from r²SCAN+rVV10's energies, in the same gap, has (+1/0) shallow, about 0.037 eV from the conduction-band bottom by a hydrogen-like model.", "At a charge of +1, it has 7 Se at 2.93 to 3.52 Å, where Sr had 7 Se at 3.10 to 3.57 Å.", "In HSE06 some of the charge is in a band at a charge of 0, so that state is left out.", "At a charge of −1 the extra electrons spread widely from each of the search's usual starting structures that settled in PBEsol, whose conduction band lies too low. So four distorted starting structures were relaxed again at a k-point where that band lies 0.82 eV higher. None gave a settled structure with those electrons localised in the gap. A DX centre isn't ruled out.", "These further numbers aren't settled. A state at a charge of 0 isn't counted, since some of the charge is in a band. If it is counted, then by HSE06's own states, at +1 and 0, (+1/0) lies 0.04 eV below the conduction-band bottom. The energy of so spread an electron depends on the cell. At its one k-point, the perfect crystal's lowest empty level lies 0.27 eV above the conduction-band bottom, and the electron gains up to 0.09 eV by exchange with itself.", "A shallow level's depth isn't the hybrid's own, since the model takes its mass and permittivity from the study in r²SCAN. HSE06 often makes so wide a gap too narrow, by a few tenths of an eV or, in the widest, by over 2 eV, so levels may lie further from one edge or both than is given, and one just inside the true gap may be missed."]}, "run_times": {"this_property": ["Our DFT code, r²SCAN single point, 2 runs (18 atoms): 32 s (20 k-points) and 84 s (80 k-points) on 4 vCPUs (Intel Xeon).", "Our DFT code, r²SCAN single point with band energies (18 atoms, 20 k-points, bands at 48 k-points): 29 s on 16 vCPUs (Intel Xeon).", "Our DFT code, r²SCAN single point with band energies, 2 runs (18 atoms): 26 s (20 k-points, bands at 9 k-points) and 61 s (81 k-points, bands at 4 k-points) on 4 vCPUs (Intel Xeon).", "Our DFT code, HSE06 single point (18 atoms, 20 k-points): 3.3 min on 16 vCPUs (Intel Xeon).", "Our DFT code, r²SCAN DFPT Γ-point phonons, permittivity and Born charges with their ground state (18 atoms, 40 k-points, 384-point k-mesh for the field's response in a reduced basis): 40 min on 16 vCPUs (Intel Xeon).", "pydefect, finite-size charge corrections, 11 runs: 2 to 4 s each on 4 vCPUs, summing to 30 s.", "Its runs, timed or not, include those on the perfect crystal, and the semilocal search for the defect's structures."]}}